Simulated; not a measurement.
{"title": "H• breaking the Ge–Si back bond of (*Si)₂(*SiH)GeH, from the Ge side, on Si₀.₅Ge₀.₅(100)-(2×1), with one H on each dimer atom, at site 3", "sort": "a radical's attack on a back bond", "process": "chemical etching, by neutral molecules or atoms in a vacuum, with no ions, light or solvent", "equation": "(*Si)₂(*SiH)GeH + H(g) → (*Si)(*SiH)GeH₂ + *Si•", "notation": "A star marks an atom that is bound to the rest of the solid, a dot a dangling bond, and (g) one molecule or atom in the gas.", "surface": "Si₀.₅Ge₀.₅(100)-(2×1), with one H on each dimer atom.", "molecules": ["H, hydrogen atom"], "series": [{"series": "A radical breaks one of a surface atom's bonds (the etchant: H; the surface: Si₀.₅Ge₀.₅(100)-(2×1), with one H on each dimer atom; the site: 3; the atom's end groups: H; the atom's bonds to the solid: 3; the atom that the radical attacks: the reacting one; the kind of bond: one to the solid)", "what_changes": "the bond", "here": "to *Si (a back bond)"}, {"series": "A radical breaks one of a surface atom's bonds (the etchant: H; the atom's end groups: H; the atom's bonds to the solid: 3; the atom that the radical attacks: the reacting one; the kind of bond: one to the solid)", "what_changes": "the surface and its site, and where an atom has unlike bonds the one that breaks", "here": "Si₀.₅Ge₀.₅(100)-(2×1), with one H on each dimer atom; site 3; (*Si)₂(*SiH)GeH; bond to *Si (a back bond)"}, {"series": "A radical breaks one of a surface atom's bonds (the etchant: H; the surface: Si₀.₅Ge₀.₅(100)-(2×1), with one H on each dimer atom; the site: 3; the atom's end groups at first: H; the atom that the radical attacks: the reacting one; the kind of bond: one to the solid; the earlier steps' gas: H₂)", "what_changes": "the number of earlier steps on that atom, and where an atom has unlike bonds the one that breaks", "here": "0, (*Si)₂(*SiH)GeH, bond to *Si (a back bond)"}], "method": {"slab": "The slab was cut from the bulk crystal, with 7 atomic layers and an H-capped back. The lowest 2 layers and their H are held. For this record DFT relaxed all but the 32 held atoms of the slab's 80 (Ge₂₈Si₂₈H₂₄), in a periodic cell of 11.07 by 11.07 Å at 90° (1.22 nm²) that is 25 Å high.", "dft": "Plane-wave PAW DFT, with a cutoff of 510 eV (around which the plane waves fade out), a 2×2 mesh of k-points shifted from Γ by 0.5 and 0.5 of a step, Gaussian smearing of 0.01 eV and a dipole correction. Each gas is one molecule in a box, at the same cutoff. Structures were converged on r²SCAN+rVV10's own forces, to 0.03 eV/Å unless a doubt says otherwise, by our optimiser, in which a learned potential only chooses the next point. Each energy is then a single point with a search for lower electronic states, magnetic ones included. The values in HSE06-D3(BJ), rev-vdW-DF2 and RPBE are such single points on r²SCAN+rVV10's structures, and not those methods' own minima or saddles. RPBE has no dispersion term, so can put a state that dispersion binds, as it does a large adsorbed molecule, far too high.", "search": "Paths were searched with the potential PET-MAD (PET-MAD-S 1.6, learned from r²SCAN without spin), with D3(BJ) added. From 2 choices of reacting atoms it relaxed 80 poses with the bonds half made, tried to climb from 7 of them to saddles, and drove the bonds from 26 other starts, and found 0 paths. The lowest paths, if any, were then tried in DFT. A lower path, or another reaction altogether, may exist. Any barrier between the gas and the path's start wasn't searched for in DFT. Beside those counts, a second search from 28 new starts, with another learned potential, offered DFT no further path. Paths that begin after some other reaction were refused. The lowest product was also sought by a second search, from new starts. Products with no other broken bond were also sought from every side of the bond. The searches for paths gave DFT none of this step. In a further try DFT led the etchant to the bond along 5 open lines, which PET-MAD had helped to choose. On a line, one of the etchant's atoms was held near points 0.2 Å apart while the rest relaxed roughly, and was then let go. Saddles were sought freely from the humps of any line that ended as asked. Of 5 starts, 3 gave the step's new bonds with no other change, and 2 took the etchant to another atom or bond. The path that is given came from that try.", "clusters": "A value “on a cluster” is the slab's in HSE06-D3(BJ), plus the named method's less HSE06-D3(BJ)'s on H17Ge3Si6, which is cut from each structure around the reacting atoms, with H on its 12 cut bonds. A gas is its own cluster. Those runs are the DFT code's, all-electron and scalar-relativistic, with the functionals in x2c-TZVPPall with added diffuse functions, and with no counterpoise correction. CCSD(T) is on restricted Hartree–Fock orbitals, with a frozen core and frozen natural orbitals, in x2c-TZVPPall, and MP2 adds the step to x2c-QZVPPall with diffuse functions, without extrapolating. Whatever the cluster leaves out, such as most of a molecule's binding by dispersion, stays the hybrid's. As a test of the cut, the change from r²SCAN+rVV10 to HSE06-D3(BJ) in the reaction energy differs by 0.03 eV between cluster and slab, or 3% of that value.", "zero_point_terms": "They are harmonic, from the vibrations of 11 atoms at and around the reacting bonds, with all the others held.", "warnings": "The optimiser's points go through the program's interface for dynamics, which can warn of a trajectory's energy whenever the search jumps to an unrelated structure. A real change of electronic state at a given structure shows against its single point, and is then listed as a doubt."}, "known_errors": ["For five abstractions of H from silanes and germane by H or Br atoms in the gas, whose measured activation energies are 0.03 to 0.22 eV, r²SCAN+rVV10 and HSE06-D3(BJ) gave no barrier, and CCSD(T) on r²SCAN+rVV10's paths was 67% too low, so all missed our mark. The highest step of one atom's removal didn't predict the measured activation energies of eight whole etches of Si and SiO₂, and missed our mark. Three of those, all by halogens or their atoms, had a stage for which no path to a stable product was found, and the other five were off by 0.8 eV on average (about 80%).", "In a random 44 steps with a whole barrier, a harder search from another seed moved that by a mean 0.04 eV (3%), and lowered no highest saddle by over 0.05 eV, but in two it found only a barrier 0.3 or 0.5 eV (5 or 48%) higher. Of eight with a partial or stray path, it lowered one by 1.05 eV (75% of those barriers' mean). Of 11 with no barrier, it gave a saddle in one. ", "Energies are electronic ones, extrapolated to no smearing, with no zero-point, thermal or entropy terms and no spin–orbit coupling. They hold for this slab and coverage, and the slab's size wasn't varied for this case."], "doubts": ["Semilocal DFT spreads an unpaired electron too widely, which usually lowers a radical's barriers, and can remove them.", "The alloy is one random arrangement, with each layer half Ge and every dimer Si–Ge, whereas Ge gathers at a real face."], "reacting_bonds": {"mechanism_searched": "The radical binds to the reacting Ge atom, and the bond parts. An attack on the bond's other atom is another step.", "site_and_mechanism": "directly", "bonds_to_form": ["Ge50–H81"], "bonds_to_break": ["Ge50–Si42"]}, "outcome": "No barrier was found along this path. DFT followed it to the reacted state. It starts 0.06 eV below the reactants apart, with the gas's nearest atom 2.4 Å from one of the surface's. The etchant was led in along one line, and was let go 2.0 Å from the atom at which it was aimed. From any point to a later one the energy rose by no more than 0.01 eV. A free etchant may well be drawn to another atom first.", "values": [{"quantity": "barrier from the path's start to its end", "definition": "No saddle was found, in r²SCAN+rVV10. The other methods didn't test that.", "eV": {"r²SCAN+rVV10": 0.0}}, {"quantity": "reaction energy", "definition": "The energy of the path's end less that of the reactants apart. It's negative where the step releases energy. The product is the minimum in which this path ends, and may not be the lowest.", "eV": {"r²SCAN+rVV10": -0.89, "CCSD(T) on a cluster": -0.78, "HSE06-D3(BJ)": -0.82, "rev-vdW-DF2": -0.98, "RPBE": -0.78, "ωB97M-V on a cluster": -0.83}, "agreement": "The slab's 3 methods with dispersion agree on the sign, and span 0.16 eV, or 18% of r²SCAN+rVV10's value. RPBE, without dispersion, has the same sign as r²SCAN+rVV10.", "zero_point_term_to_add_eV": {"r²SCAN+rVV10": 0.18}}], "notes": ["A separate search over sites and conformers found no product of this equation alone that lies more than 0.05 eV below this path's."], "states": {"about": "All of these are r²SCAN+rVV10's, unless a key names another method. An atom's number is its place in the cell, and a bonded neighbour is any atom within about 1.3 times the sum of the covalent radii, which at a saddle can be a mere contact. Energies count from the surface before the step, with any arriving gas far away. Stiff vibrations are the harmonic ones above 1300 cm⁻¹, of the atoms around the reacting bonds alone. Bader's charges are left out where their basins were doubtful, and on a slab with covalent bonds between like atoms, where their signs can mislead. Löwdin's are on another scale, and are too positive by the electrons that their orbitals miss, as their mean shows. Atoms' moments are Hirshfeld's. A slab's gap and edges are those of the whole thin slab at its k-points, surface states and underside included, so they aren't the material's own. Those points omit Γ, so they can overstate even the slab's gap, and serve only to compare states. The dipole is the whole cell's, and is positive where its positive end is on top.", "in_order": [{"state": "the surface before the step", "is": "a minimum", "lengths_Å": {"Ge50–Si42": 2.41}, "stiff_vibrations_per_cm": [2062, 2159, 2161], "bonded_neighbours_Å": {"Si42": "Si37 2.36, Si49 2.36, Si34 2.39, Ge50 2.41", "Ge50": "H74 1.54, Si47 2.40, Si42 2.41, Si53 2.44"}, "loewdin_charges_e": {"Si42": 0.04, "Ge50": 0.02, "mean of all atoms": 0.03}, "gap_eV": {"r²SCAN+rVV10": 1.68, "HSE06-D3(BJ)": 2.07}, "band_edges_from_the_vacuum_eV": {"r²SCAN+rVV10": {"highest_filled": -5.06, "lowest_empty": -3.38}, "HSE06-D3(BJ)": {"highest_filled": -5.27, "lowest_empty": -3.2}}, "dipole_e_Å": 0.01}, {"state": "the arriving gas", "is": "an atom of H", "bonded_neighbours_Å": {"H81": "none"}, "loewdin_charges_e": {"H81": 0.0, "mean of all atoms": 0.0}, "moments_muB": {"molecule": 1.0, "H81": 1.0}}, {"state": "the path's start", "is": "no minimum, but the outer end of the line along which the etchant was led", "energy_eV": -0.06, "lengths_Å": {"Ge50–H81": 3.44, "Ge50–Si42": 2.41}}, {"state": "the path's end", "is": "a minimum", "energy_eV": -0.89, "lengths_Å": {"Ge50–H81": 1.55, "Ge50–Si42": 3.43}, "stiff_vibrations_per_cm": [2016, 2086, 2155, 2160], "bonded_neighbours_Å": {"Si42": "Si37 2.33, Si49 2.33, Si34 2.34", "Ge50": "H74 1.53, H81 1.55, Si53 2.42, Si47 2.43", "H81": "Ge50 1.55"}, "loewdin_charges_e": {"Si42": -0.01, "Ge50": 0.11, "H81": -0.04, "mean of all atoms": 0.03}, "moments_muB": {"cell": 1.0, "Si42": 0.5}, "gap_eV": {"r²SCAN+rVV10": 0.88, "HSE06-D3(BJ)": 1.18}, "dipole_e_Å": -0.01}]}, "structures": {"about": "Positions in Å of the reacting groups and the atoms that hold them, with the vacuum along +z. The minima and saddles are r²SCAN+rVV10's. The slab is periodic in its plane, so two bonded atoms may be printed a cell apart.", "the path's start": "Si34 5.54 8.31 12.64; Si37 8.28 5.54 12.36; Si42 6.99 6.84 13.85; Si47 9.78 9.61 13.91; Si49 6.07 5.08 15.11; Ge50 8.80 7.78 15.12; Si53 10.53 6.05 15.13; H74 8.38 8.15 16.55; H81 10.10 8.70 18.17", "the path's end": "Si34 5.50 8.32 12.60; Si37 8.30 5.57 12.36; Si42 6.87 6.79 13.72; Si47 9.80 9.57 13.99; Si49 6.05 5.09 15.10; Ge50 9.39 7.95 15.74; Si53 10.68 5.97 15.20; H74 7.96 7.74 16.24; H81 10.17 8.53 16.95"}, "run_times": ["search for the step's paths with the learned potential PET-MAD and D3(BJ), 2 runs (81 atoms): 798 to 1,592 s each on 16 vCPUs (AMD EPYC, Intel Xeon).", "starts for a second search with the learned potential PET-MAD and D3(BJ), 2 runs (81 atoms): 91 to 94 s each on 8 vCPUs (Intel Xeon).", "searches for saddles and their ends with a learned potential, and not DFT, 2 runs (81 atoms): 13 to 37 s each on one shared H100.", "search for the lowest product with the learned potential PET-MAD and D3(BJ) (81 atoms): 131 s on 16 vCPUs (Intel Xeon).", "r²SCAN+rVV10 relaxation, with the learned potential PET-MAD choosing the steps, 6 runs (80 to 81 atoms): 28 to 593 s each on 16 vCPUs (AMD EPYC, Intel Xeon).", "r²SCAN+rVV10 single point, with a search for lower electronic states, 10 runs (80 to 81 atoms): 54 to 519 s each on 16 vCPUs (AMD EPYC, Intel Xeon).", "r²SCAN+rVV10 relaxation of a molecule in the DFT code, with the learned potential PET-MAD choosing the steps (1 atoms): 36 s on 8 vCPUs (AMD EPYC).", "r²SCAN+rVV10 single point of a molecule in the DFT code, with a search for lower electronic states (1 atoms): 39 s on 8 vCPUs (AMD EPYC).", "rev-vdW-DF2 single point of a molecule in the DFT code, with a search for lower electronic states (1 atoms): 11 s on 8 vCPUs (AMD EPYC).", "RPBE single point of a molecule in the DFT code, with a search for lower electronic states (1 atoms): 8 s on 8 vCPUs (AMD EPYC).", "HSE06-D3(BJ) single point of a molecule in the DFT code, with a search for lower electronic states (1 atoms): 8 s on 8 vCPUs (AMD EPYC).", "rev-vdW-DF2 single point, with a search for lower electronic states, 5 runs (80 to 81 atoms): 64 to 277 s each on 16 vCPUs (AMD EPYC, Intel Xeon, Intel Xeon Platinum 8259CL).", "RPBE single point, with a search for lower electronic states, 5 runs (80 to 81 atoms): 58 to 138 s each on 16 vCPUs (AMD EPYC, Intel Xeon).", "HSE06-D3(BJ) single point, with a search for lower electronic states, 2 runs (80 atoms): 15 to 19 s each on one H200.", "HSE06-D3(BJ) single point, with a search for lower electronic states (81 atoms): 17 s on one H100.", "r²SCAN+rVV10 force constants by finite differences in the DFT code, 6 runs (80 to 81 atoms): 534 to 2,015 s each on 16 vCPUs (AMD EPYC, Intel Xeon, Intel Xeon Platinum 8259CL).", "r²SCAN+rVV10 force constants by finite differences in the DFT code (1 atoms): 29 s on 8 vCPUs (AMD EPYC).", "r²SCAN+rVV10 search for saddles and their ends in the DFT code, with the learned potential PET-MAD choosing the steps (81 atoms): 357 s on 16 vCPUs (AMD EPYC).", "HSE06-D3(BJ) single point, with a search for lower electronic states, 2 runs (81 atoms): 584 to 1,301 s each on 16 vCPUs (AMD EPYC, Intel Xeon).", "single points of a molecule or a capped cluster in HSE06-D3(BJ), ωB97M-V, r²SCAN+rVV10, in a triple-zeta basis, in the DFT code, 5 runs (1 to 29 atoms): 4 to 212 s each on 8 vCPUs (AMD EPYC, AMD EPYC 9755, Intel Xeon).", "search for open lines to the bond with the learned potential PET-MAD and D3(BJ) (81 atoms): 278 s on 16 vCPUs (Intel Xeon).", "r²SCAN+rVV10 search for a direct attack in the DFT code, with the learned potential PET-MAD choosing the steps, 5 runs (81 atoms): 458 to 1,802 s each on 16 vCPUs (AMD EPYC, Intel Xeon).", "first guesses at the step's saddles with the learned potential PET-MAD and D3(BJ) (81 atoms): 108 s on 16 vCPUs (AMD EPYC).", "relaxations with a learned potential, and not DFT (81 atoms): 9 s on one shared H100.", "checks of the proposed structures with the learned potential PET-MAD and D3(BJ) (81 atoms): 22 s on 8 vCPUs (AMD EPYC).", "search for an intact product with the learned potential PET-MAD and D3(BJ) (81 atoms): 300 s on 16 vCPUs (AMD EPYC).", "CCSD(T) of a molecule or a capped cluster in a triple-zeta basis, with MP2 in a quadruple-zeta one, in the DFT code, 2 runs (25 to 26 atoms): 229 to 955 s each on 32 vCPUs (AMD EPYC 9755).", "CCSD(T) of a molecule or a capped cluster in a triple-zeta basis, with MP2 in a quadruple-zeta one, in the DFT code (1 atoms): 3 s on 8 vCPUs (AMD EPYC)."]}